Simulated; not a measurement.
{"formula": "MgAl2(PO4)3", "space_group": "Cc", "property": "relaxed structure and formation energy", "method": {"name": "r²SCAN", "program": "dft", "known_error": "On oxides and halides in our tests, it missed measured formation enthalpies by 0.07 eV per atom and volumes by 1% on average. Its competing phases and elements may have used any of our builds. Put on one zero, their energies agreed within 0.13 meV per atom in nine of ten, but about one magnetic run in fifty ended in another state."}, "notes": ["A learned potential took the relaxation's first steps, and DFT finished it. No distortion of lower symmetry was looked for, except any that an order of spins or orbitals brings, so the crystal may be unstable against one.", "The hull is built from a list of measured and predicted phases of these elements, in the same method. Most of those were relaxed by a learned potential and then loosely by DFT, which in a few left the potential's cell as it was.", "The states at the Fermi level are averaged over about 0.1 eV.", "A label such as Al1 counts that element's sites, in the structure's order.", "The formation energy is relative to hcp Mg, fcc Al, black P (measured enthalpies usually start from red P or else from white P, which lies higher) and O₂ molecules.", "Our list of phases has no other structure of this formula, so none was compared.", "r²SCAN can give a metal moments that are too large, or that the real one lacks, and can choose the wrong order."], "caution": "Some of these results are doubtful; see the notes after them.", "values": {"formation_energy_eV_per_atom": -2.633, "energy_above_hull_meV_per_atom": 122, "cohesive_energy_eV_per_atom": 5.58, "band_gap_eV": 0.0, "states_at_fermi_level_per_eV_per_atom": 0.33, "unenhanced_sommerfeld_coefficient_mJ_per_K2_per_mol_of_atoms": 0.79, "density_g_per_cm3": 1.6, "volume_Å3_per_atom": 20.99, "magnetic_order": "ferromagnetic", "kind_of_order_is_decided_in_this_method": false, "net_moment_μB_per_formula_unit": 1.0, "dimensions_of_bonding": 3, "is_polar": true, "nearest_neighbours_Å": {"P–O": 1.51, "Al–O": 1.73, "Mg–O": 1.9}, "neighbours": {"Mg": "4 O (2 at 1.90, 1 at 1.92 and 1 at 1.94 Å) [MgO₄ tetrahedron, angles 97 to 117°]", "Al1 and Al2": "4 O at 1.73 to 1.74 Å [AlO₄ tetrahedron]", "P1, P2 and P3": "4 O at 1.51 to 1.54 Å", "O1, O3, O5 and O11": "1 P at 1.51 to 1.52 Å and 1 Mg at 1.90 to 1.94 Å", "O2, O4, O6, O7, O8, O9, O10 and O12": "1 P at 1.52 to 1.54 Å and 1 Al at 1.73 to 1.74 Å (P–O–Al 144 to 165°)"}, "lowest_mixture_of_other_formulas": [{"formula": "AlPO4", "space_group": "P3_221", "share_of_atoms": 0.667, "formation_energy_eV_per_atom": -2.86, "structure_is_from": "the Materials Project"}, {"formula": "Mg2P2O7", "space_group": "P2_1/c", "share_of_atoms": 0.306, "formation_energy_eV_per_atom": -2.772, "structure_is_from": "the Materials Project"}, {"formula": "O2", "space_group": "C2/m", "share_of_atoms": 0.028, "formation_energy_eV_per_atom": -0.028, "structure_is_from": "the Materials Project"}], "energy_above_that_mixture_meV_per_atom": 122}, "structure": {"cell": {"a": 13.205, "b": 12.826, "c": 8.926, "beta": 91.2}, "sites": [["Mg", "4a", -0.0016, 0.1245, -0.0069], ["Al", "4a", 0.1228, 0.4876, 0.7376], ["Al", "4a", 0.2625, 0.1258, 0.4828], ["P", "4a", 0.0016, 0.3788, -0.0028], ["P", "4a", 0.1451, 0.0174, 0.7383], ["P", "4a", 0.2475, 0.376, 0.4782], ["O", "4a", 0.0157, 0.2671, 0.0462], ["O", "4a", 0.0306, 0.4536, 0.1246], ["O", "4a", 0.0703, 0.0351, 0.1314], ["O", "4a", 0.065, 0.4021, 0.8598], ["O", "4a", 0.0827, 0.0977, 0.8218], ["O", "4a", 0.1881, 0.4192, 0.3427], ["O", "4a", 0.1925, 0.0626, 0.3441], ["O", "4a", 0.204, 0.4191, 0.6233], ["O", "4a", 0.2299, 0.0713, 0.6541], ["O", "4a", 0.2337, 0.2572, 0.4787], ["O", "4a", 0.3582, 0.4034, 0.4681], ["O", "4a", 0.3898, 0.1027, 0.4542]], "relaxed_in": "r²SCAN", "before_relaxation": {"source": "a calculated one from the Alexandria database", "space_group": "Cc", "cell": {"a": 13.272, "b": 12.963, "c": 8.992, "beta": 90.88}, "sites": [["Mg", "4a", 0, 0.1254, 0], ["Al", "4a", 0.1228, 0.4858, 0.7366], ["Al", "4a", 0.2617, 0.1262, 0.4761], ["P", "4a", 0.0015, 0.3793, 0.0002], ["P", "4a", 0.143, 0.0198, 0.7383], ["P", "4a", 0.2478, 0.3755, 0.4734], ["O", "4a", 0.0159, 0.2686, 0.0514], ["O", "4a", 0.0291, 0.4546, 0.1276], ["O", "4a", 0.0639, 0.0309, 0.1376], ["O", "4a", 0.0668, 0.4024, 0.8638], ["O", "4a", 0.0888, 0.0991, 0.8342], ["O", "4a", 0.1926, 0.422, 0.3368], ["O", "4a", 0.1961, 0.0626, 0.3343], ["O", "4a", 0.2001, 0.4153, 0.618], ["O", "4a", 0.2243, 0.0743, 0.6463], ["O", "4a", 0.2333, 0.2574, 0.4671], ["O", "4a", 0.3589, 0.4031, 0.4705], ["O", "4a", 0.3901, 0.1024, 0.4547]]}}, "notes_on_the_results": {"notes": ["Through its 4 O, Mg shares corners with 4 P. Through its 4 O, each Al shares corners with 4 P. Through their 4 O, P1 and P3 each share corners with 1 Mg and 3 Al. Through its 4 O, P2 shares corners with 2 Mg and 2 Al.", "The magnetic order is undecided, since the lowest states are too close to rank with confidence.", "Its Fermi level lies about 0.3 eV below a gap of about 5.9 eV, with 2 holes between them for every 36 atoms. The crystal's carriers and moments are those of holes in its anions' p bands. A functional without exact exchange spreads such holes too far, and so can a hybrid on the same symmetric structure. A real crystal would probably trap them, on single anions or in bonds between two, and not be a magnetic metal."]}, "run_times": {"relaxation_and_ground_state": ["The learned potential PET-MAD, first guess at the structure, which DFT may not use (36 atoms): 19 s on 4 vCPUs (AMD EPYC).", "r²SCAN single point, 18 runs: from 13 s (36 atoms, 30 k-points, light settings) to 5.4 min (72 atoms, 64 k-points, spin-polarised) on 16 vCPUs, summing to 17 min.", "r²SCAN relaxation (36 atoms, 48 k-points, spin-polarised, 9 steps): 79 s on 16 vCPUs (AMD EPYC).", "r²SCAN single point with band energies, 2 runs (36 atoms, 128 k-points, spin-polarised): 97 s (bands at 13 k-points) and 3.4 min (bands at 112 k-points) on 16 vCPUs (AMD EPYC).", "Together these used 6.3 vCPU-hours."]}}